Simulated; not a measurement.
{"formula": "Sr3LaY3Te8", "space_group": "R-3m", "property": "electric field gradients and quadrupole couplings", "method": {"name": "r²SCAN+rVV10", "program": "dft", "known_error": "In our tests on 74 crystals, 83 quadrupole couplings of various elements lay typically 10% from the measured ones, and within 25% four times in five, though small ones can be far off."}, "notes": ["The gradients are for atoms at rest. Vzz is the tensor's principal value of largest size. A coupling is the size of eQVzz/h, for the isotope's tabulated quadrupole moment Q (Stone, IAEA, INDC(NDS)-0833, 2021). A site's number counts its element's sites in the structure's order.", "Spin–orbit coupling is left out, which can move the gradients at and beside Te. In our tests it moved some heavy elements' by next to nothing, and Bi's in Bi₂Se₃ by over half."], "caution": "Some of these results are doubtful; see the notes after them.", "structure": {"cell": {"a": 8.9, "c": 22.595}, "sites": [["Sr", "9d", 0.5, 0, 0.5], ["La", "3a", 0, 0, 0], ["Y", "9e", 0.5, 0, 0], ["Te", "6c", 0, 0, 0.256], ["Te", "18h", 0.1587, 0.8413, 0.5867]], "relaxed_in": "r²SCAN+rVV10", "starting_structure": "a calculated one from the Alexandria database"}, "values": {"sites": {"Sr": {"Vzz_1e21_V_per_m2": 0.93, "asymmetry": 0.26, "isotope": "87Sr", "quadrupole_coupling_size_MHz": 6.85, "highest_NQR_line_MHz": 1.14}, "La": {"Vzz_1e21_V_per_m2": 0.43, "asymmetry": 0.0, "Vzz_axis": "along c", "isotope": "139La", "quadrupole_coupling_size_MHz": 2.16, "highest_NQR_line_MHz": 0.462}, "Y": {"Vzz_1e21_V_per_m2": 1.49, "asymmetry": 0.93}, "Te1": {"Vzz_1e21_V_per_m2": 0.44, "asymmetry": 0.0}, "Te2": {"Vzz_1e21_V_per_m2": -6.93, "asymmetry": 0.01}}}, "ground_state": {"method": "r²SCAN+rVV10", "program": "dft", "energy_above_hull_meV_per_atom": 41, "magnetic_order": "none"}, "notes_on_the_results": {"notes": ["At La, a coarser mesh of k-points changes the gradient by 6%.", "At Sr, Y, Te1 and Te2, a coarser mesh of k-points may change the gradient by up to a quarter, or by 0.04 × 10²¹ V/m² where it is small.", "Where the asymmetry is near 1, Vzz's sign and axis say little.", "The remaining notes are on the crystal's structure and ground state.", "The ground state's Fermi level lies about 0.8 eV above a gap of about 1.1 eV, with 2 electrons between them for every 15 atoms."]}, "run_times": {"this_property": ["r²SCAN+rVV10 single point with electric field gradients, 2 runs (15 atoms): 14 s (7×7×7 k-mesh) and 25 s (6×6×6 k-mesh) on 16 vCPUs."]}}